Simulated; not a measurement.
{"formula": "Ti4VRh3", "space_group": "I4/mmm", "property": "surface energy and work function", "of": {"face": "(1 0 1)", "terminations": ["half a plane of Rh, with Ti at 0.53 Å and V at 1.03 Å beneath it as cut", "half a plane of Rh, with Ti at 0.52 Å, Rh at 1.02 Å, Ti at 1.52 Å and Rh at 2.04 Å beneath it as cut"]}, "method": {"name": "r²SCAN on a slab", "program": "dft", "known_error": "In our r²SCAN tests, work functions were 0.2 eV too low on average and up to 0.7 (37 faces of 16 crystals), and five elements' mean surface energies within 21% of measurement; compounds' are untested."}, "notes": ["The surface stress is rough: in our test on one face of a metal, it went from 0.8 to 1.9 N/m with the mesh and the thickness.", "The cut leaves half of one plane on each side, and a face that ends in a whole plane can have very different values.", "The slab's two sides differ, so its energy and stress are their means, and any pair of numbers is in the order of the terminations.", "The slab is bare and stoichiometric. A learned potential (PET-OMat) chose its cut and starting positions, from which r²SCAN relaxed it, with its middle held. A reconstruction may have been missed, and no other thickness was tried."], "values": {"mean_surface_energy_J_per_m2": 2.54, "work_function_eV": [4.15, 4.12], "mean_tensile_surface_stress_averaged_over_directions_N_per_m": 1.8, "outer_atoms_move_out_from_slab_middle_A": [{"Rh": -0.26}, {"Rh": -0.34}]}, "structure": {"cell": {"a": 4.355, "c": 12.296}, "sites": [["Ti", "8g", 0, 0.5, 0.1222], ["V", "2a", 0, 0, 0], ["Rh", "2b", 0, 0, 0.5], ["Rh", "4e", 0, 0, 0.2514]], "relaxed_in": "r²SCAN", "starting_structure": "a guess, made by putting other elements into another crystal's structure, and relaxing or resizing it with learned potentials", "slab": {"atoms": 48, "thickness_A": 12.3, "surface_cell": {"a": 6.88, "b": 8.71, "gamma": 71.5}}}, "ground_state": {"method": "r²SCAN", "program": "dft", "energy_above_hull_meV_per_atom": 0, "magnetic_order": "none"}, "notes_on_the_results": {"notes": ["Relaxing forms new V–Rh bonds of 2.35 Å in place of severed ones.", "The cut breaks 28.2 Ti–Rh (2.65 to 2.70 Å), 17.6 Ti–Ti (3.08 to 3.14 Å), 8.8 Rh–Rh (3.06 to 3.08 Å), 8.8 V–Rh (3.08 to 3.09 Å) and 7.0 Ti–V (2.65 Å) bonds per nm², for the two new faces together.", "Another cut of this face gives 2.48 J/m², as the mean of its two sides.", "Another cut of this face gives 2.62 J/m²."]}, "run_times": {"this_property": ["The learned potential PET-OMat, first guess at the structure, which DFT may not use (8 atoms): 9 s on 4 vCPUs (AMD EPYC).", "The learned potential PET-OMat, screening and relaxations of candidate slabs, 3 runs (at most 112 atoms): from 47 s (1 face) to 2.2 min (14 faces) on 16 vCPUs (AMD EPYC), summing to 3.9 min.", "r²SCAN relaxation in a fixed cell, 6 runs (cell with vacuum): from 11 s (24 atoms, 81 k-points, 4 steps) to 4.5 min (48 atoms, 30 k-points, 11 steps) on 16 vCPUs, summing to 11 min.", "r²SCAN single point, 7 runs: from 15 s (24 atoms, 169 k-points, cell with vacuum) to 3.2 min (48 atoms, 56 k-points, cell with vacuum) on 16 vCPUs, summing to 8.5 min.", "r²SCAN single point, 3 runs (8 atoms): from 43 s (1,859 k-points) to 68 s (1,664 k-points) on 4 vCPUs (AMD EPYC), summing to 2.8 min.", "Together these used 6.3 vCPU-hours.", "These runs were for 6 cuts of its faces together."]}}